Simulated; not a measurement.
{"formula": "Y2IrGe2", "space_group": "P4/mbm", "property": "orbital make-up of the electronic states", "method": {"name": "r²SCAN, with Löwdin's projections of the states", "program": "our DFT code", "known_error": "In our tests on 61 crystals, our DFT code and VASP agreed within 0.05 eV on a centre and 1 point on a share nine times in ten, but another choice of orbitals often changes a share by 10 to 60% of itself, and typically moves a centre by 0.1 eV, or by 0.3 for an early metal's d and 0.7 for a metal's p."}, "notes": ["Our DFT code projects the states on free atoms' orbitals, made orthogonal by Löwdin's method, and our own script averages over energy, so counts and shares are approximate.", "A shell's centre is the mean energy of the middle 80% of its filled states, over all its element's atoms, and its marks are the means around their 10% and 90% points. Its count includes its share of the bonds, so a formally empty shell has one too.", "Energies are from the Fermi level, and states are counted down to −12 eV, or −17 for Y 4d, Ge 4s and Ge 4p. A shell may have gaps between its marks, so its centre is a mean and needn't be a level. Weight in a distant band can pull a mark far out, and the centre too.", "Densities of states are of both spins, and are converged to about 5%, except beside narrow peaks and in dips. Those at the Fermi level are averaged over about 0.1 eV, so beside a steep edge they take in its tail.", "The rest of the states lies in shells that aren't named, such as most elements' outer s, or in no orbital, as between the atoms. Most metals' empty p shells aren't projected on, so their neighbours' counts and shares take in part of that weight.", "The d shell of Y is wide enough to take in part of the neighbours' states, so its weight in the filled states and at the Fermi level can be too high.", "These states are calculated without spin–orbit coupling, which would split Ir 5d."], "caution": "The crystal's structure or ground state is in some doubt; see the notes after the results.", "values": {"filled_shells": {"Y 4d": {"electrons_per_atom": 2.1, "centre_eV": -2.41, "lower_mark_eV": -7.5, "upper_mark_eV": -0.3}, "Ir 5d": {"electrons_per_atom": 8.1, "centre_eV": -2.57, "lower_mark_eV": -4.3, "upper_mark_eV": -1.2}, "Ge 4s": {"electrons_per_atom": 1.3, "centre_eV": -9.15, "lower_mark_eV": -10.7, "upper_mark_eV": -5.6}, "Ge 4p": {"electrons_per_atom": 2.9, "centre_eV": -3.15, "lower_mark_eV": -5.9, "upper_mark_eV": -1.2}}, "states_at_the_fermi_level_per_eV_per_atom": 0.46, "mean_states_per_eV_per_atom_in_ranges_from_the_fermi_level": {"−1.5 to 0 eV": 0.51, "−0.3 to 0 eV": 0.49, "0 to 0.3 eV": 0.44, "0 to 1.5 eV": 0.38}, "shares_at_the_fermi_level_percent": {"Y 4d": 60, "Ir 5d": 17, "Ge 4p": 11, "Ge 4s": 1, "the rest": 10}, "states_at_the_fermi_level_per_eV_per_atom_of_its_element": {"Y 4d": 0.69, "Ir 5d": 0.39, "Ge 4s": 0.012, "Ge 4p": 0.13}}, "structure": {"cell": {"a": 6.665, "c": 4.446}, "sites": [["Y", "4g", 0.1749, 0.6749, 0], ["Ir", "2b", 0, 0, 0.5], ["Ge", "4h", 0.3642, 0.8642, 0.5]], "relaxed_in": "r²SCAN", "starting_structure": "a calculated one from the Open Quantum Materials Database"}, "ground_state": {"method": "r²SCAN", "program": "our DFT code", "energy_above_hull_meV_per_atom": 49, "magnetic_order": "none"}, "notes_on_the_results": {"notes": ["Within 1.5 eV of the Fermi level the density of states, per eV and atom and averaged over about 0.1 eV, is highest (1.04) at the lower end of that range. Within 1.5 eV of the Fermi level it is lowest (0.18) at +0.65 eV.", "The remaining notes are on the crystal's structure and ground state.", "The crystal lies 49 meV per atom above another structure of this formula, one from Alexandria in space group C2/m."]}, "run_times": {"this_property": ["Our DFT code, r²SCAN single point with density of states (10 atoms, 288 k-points, 1,500-point k-mesh for the density of states): 19 s on 16 vCPUs (AMD EPYC)."]}}